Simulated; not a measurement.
{"formula": "Sr2Cu4AgGe3", "space_group": "P-4m2", "property": "orbital make-up of the electronic states", "method": {"name": "r²SCAN, with Löwdin's projections of the states", "program": "our DFT code", "known_error": "In our tests on 61 crystals, our DFT code and VASP agreed within 0.05 eV on a centre and 1 point on a share nine times in ten, but another choice of orbitals often changes a share by 10 to 60% of itself, and typically moves a centre by 0.1 eV, or by 0.3 for an early metal's d and 0.7 for a metal's p."}, "notes": ["Our DFT code projects the states on free atoms' orbitals, made orthogonal by Löwdin's method, and our own script averages over energy, so counts and shares are approximate.", "A shell's centre is the mean energy of the middle 80% of its filled states, over all its element's atoms, and its marks are the means around their 10% and 90% points. Its count includes its share of the bonds, so a formally empty shell has one too.", "Energies are from the Fermi level, and states are counted down to −12 eV, or −17 for Ge 4s and Ge 4p. A shell may have gaps between its marks, so its centre is a mean and needn't be a level. Weight in a distant band can pull a mark far out, and the centre too.", "Densities of states are of both spins, and are converged to about 5%, except beside narrow peaks and in dips. Those at the Fermi level are averaged over about 0.1 eV, so beside a steep edge they take in its tail.", "The rest of the states lies in shells that aren't named, such as most elements' outer s, or in no orbital, as between the atoms. Most metals' empty p shells aren't projected on, so their neighbours' counts and shares take in part of that weight.", "The empty d shell of Sr is projected on for the shares, and not for the counts.", "The d shell of Sr is wide enough to take in part of the neighbours' states, so its weight at the Fermi level can be too high."], "structure": {"cell": {"a": 4.32, "c": 10.041}, "sites": [["Sr", "2g", 0, 0.5, 0.244], ["Cu", "1a", 0, 0, 0], ["Cu", "1b", 0.5, 0.5, 0], ["Cu", "2g", 0, 0.5, 0.6335], ["Ag", "1c", 0.5, 0.5, 0.5], ["Ge", "1d", 0, 0, 0.5], ["Ge", "2g", 0, 0.5, 0.8761]], "relaxed_in": "r²SCAN", "starting_structure": "a calculated one from the Alexandria database"}, "values": {"filled_shells": {"Cu 3d": {"electrons_per_atom": 9.7, "centre_eV": -3.12, "lower_mark_eV": -4.0, "upper_mark_eV": -2.2}, "Ag 4d": {"electrons_per_atom": 9.9, "centre_eV": -5.23, "lower_mark_eV": -5.7, "upper_mark_eV": -3.3}, "Ge 4s": {"electrons_per_atom": 1.6, "centre_eV": -8.52, "lower_mark_eV": -9.7, "upper_mark_eV": -2.9}, "Ge 4p": {"electrons_per_atom": 3.6, "centre_eV": -2.59, "lower_mark_eV": -5.1, "upper_mark_eV": -0.5}}, "states_at_the_fermi_level_per_eV_per_atom": 0.36, "mean_states_per_eV_per_atom_in_ranges_from_the_fermi_level": {"−1.5 to 0 eV": 0.48, "−0.3 to 0 eV": 0.36, "0 to 0.3 eV": 0.35, "0 to 1.5 eV": 0.32}, "shares_at_the_fermi_level_percent": {"Ge 4p": 49, "Sr 4d": 21, "Cu 3d": 15, "Ge 4s": 2, "Ag 4d": 2, "the rest": 12}, "states_at_the_fermi_level_per_eV_per_atom_of_its_element": {"Sr 4d": 0.39, "Cu 3d": 0.13, "Ag 4d": 0.056, "Ge 4s": 0.024, "Ge 4p": 0.59}}, "ground_state": {"method": "r²SCAN", "program": "our DFT code", "energy_above_hull_meV_per_atom": 63, "magnetic_order": "none"}, "notes_on_the_results": {"notes": ["Within 1.5 eV of the Fermi level the density of states, per eV and atom and averaged over about 0.1 eV, is highest (0.54) at −1.45 eV. Within 1.5 eV of the Fermi level it is lowest (0.22) at the upper end of that range."]}, "run_times": {"this_property": ["Our DFT code, r²SCAN single point with density of states, 2 runs (10 atoms, 256 k-points, 1,575-point k-mesh for the density of states): 32 to 34 s each on 16 vCPUs (AMD EPYC).", "Of these, the runs added for the analysis of the shells (methods run: r²SCAN) used 9.1 vCPU-minutes.", "Of these, the runs added for the analysis of the Fermi level (methods run: r²SCAN) used 8.5 vCPU-minutes.", "A calculation may also rest on runs that weren't added for it."]}}